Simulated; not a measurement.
{"formula": "WCrFe", "space_group": "Imma", "property": "relaxed structure and formation energy", "method": {"name": "r²SCAN", "program": "dft", "known_error": "On magnetic metals in our tests, it missed measured formation enthalpies by 0.08 eV per atom and volumes by 2% on average. Its competing phases and elements may have used any of our builds. Put on one zero, their energies agreed within 0.13 meV per atom in nine of ten, but about one magnetic run in fifty ended in another state."}, "notes": ["A learned potential took the relaxation's first steps, and DFT finished it. No distortion of lower symmetry was looked for, except any that an order of spins or orbitals brings, so the crystal may be unstable against one.", "The values with spin–orbit coupling rest on a further run, with no atom moved and the spins started along c. All the others leave it out.", "The hull is built from a list of measured and predicted phases of these elements, in the same method. Most of those were relaxed by a learned potential and then loosely by DFT, which in a few left the potential's cell as it was.", "In our tests the cohesive energies of 22 transition metals missed by 0.4 eV per atom on average, and a compound carries its elements' errors in proportion.", "The states at the Fermi level are averaged over about 0.1 eV.", "The formation energy is relative to bcc W, antiferromagnetic bcc Cr and ferromagnetic bcc Fe.", "Our list of phases has no other structure of this formula, so none was compared.", "r²SCAN puts the magnetic metals Cr, Fe and Co too low in energy beside many of their compounds, so one that has been made can seem unstable, most of all where that element is among its competing phases. In our tests, the formation energies of CoSb, Co₂P, Zr₂Co, HfCo₂, FeGe, FeSi and Cr₃Si lay about 0.1 to 0.2 eV per atom above measured ones, but those of Pt's alloys with Cr or Fe (CrPt₃, FePt, FePt₃ and Fe₃Pt) lay about as far below.", "r²SCAN can give a metal moments that are too large, or that the real one lacks, and can choose the wrong order."], "caution": "Some of these results are doubtful; see the notes after them.", "structure": {"cell": {"a": 4.624, "b": 4.886, "c": 6.758}, "sites": [["W", "4e", 0, 0.25, 0.6256], ["Cr", "4c", 0.25, 0.25, 0.25], ["Fe", "4a", 0, 0, 0]], "relaxed_in": "r²SCAN", "before_relaxation": {"source": "a calculated one from the Alexandria database", "space_group": "Imma", "cell": {"a": 4.667, "b": 4.86, "c": 6.657}, "sites": [["W", "4e", 0, 0.25, 0.6226], ["Cr", "4c", 0.25, 0.25, 0.25], ["Fe", "4a", 0, 0, 0]]}}, "values": {"formation_energy_eV_per_atom": 0.231, "energy_above_hull_meV_per_atom": 231, "cohesive_energy_eV_per_atom": 5.14, "band_gap_eV": 0.0, "states_at_fermi_level_per_eV_per_atom": 0.86, "unenhanced_sommerfeld_coefficient_mJ_per_K2_per_mol_of_atoms": 2.02, "density_g_per_cm3": 12.69, "volume_Å3_per_atom": 12.72, "magnetic_order": "antiferromagnetic", "kind_of_order_is_decided_in_this_method": false, "net_moment_μB_per_formula_unit": 0.0, "formation_energy_with_spin_orbit_eV_per_atom": 0.237, "band_gap_with_spin_orbit_eV": 0.0, "states_at_fermi_level_with_spin_orbit_per_eV_per_atom": 0.86, "dimensions_of_bonding": 3, "is_polar": false, "nearest_neighbours_Å": {"Cr–Cr": 2.31, "Cr–Fe": 2.38, "W–Fe": 2.75}, "neighbours": {"W": "6 Fe (4 at 2.75 and 2 at 2.81 Å), 6 Cr (2 at 2.79 and 4 at 2.83 Å) and 4 W (2 at 2.86 and 2 at 2.97 Å)", "Cr": "2 Cr at 2.31 Å, 4 Fe at 2.38 Å and 6 W (2 at 2.79 and 4 at 2.83 Å) [icosahedron]", "Fe": "4 Cr at 2.38 Å, 2 Fe at 2.44 Å and 6 W (4 at 2.75 and 2 at 2.81 Å) [icosahedron]"}, "lowest_mixture_of_other_formulas": [{"formula": "Cr", "share_of_atoms": 0.333}, {"formula": "Fe", "share_of_atoms": 0.333}, {"formula": "W", "share_of_atoms": 0.333}], "energy_above_that_mixture_meV_per_atom": 231}, "notes_on_the_results": {"notes": ["The magnetic order is undecided, since the lowest states are too close to rank with confidence.", "In its magnetic order, a distortion strains the crystal by up to 0.9%, which is averaged out in the structure that is given."]}, "run_times": {"relaxation_and_ground_state": ["The learned potential PET-OMat, first guess at the structure, which DFT may not use (6 atoms): 9 s on 4 vCPUs (AMD EPYC).", "r²SCAN single point, 24 runs: from 7 s (6 atoms, 5×5×5 k-mesh, spin-polarised) to 75 s (12 atoms, 216 k-points, spin-polarised, light settings) on 4 vCPUs (AMD EPYC), summing to 12 min.", "r²SCAN single point, 12 runs (spin-polarised): from 7 s (6 atoms, 432 k-points, light settings) to 41 s (12 atoms, 576 k-points) on 16 vCPUs (AMD EPYC), summing to 3.4 min.", "r²SCAN relaxation, 11 runs (spin-polarised): from 17 s (6 atoms, 8×8×8 k-mesh, 4 steps) to 53 s (12 atoms, 240 k-points, 13 steps) on 16 vCPUs (AMD EPYC), summing to 4.5 min.", "r²SCAN single point with band energies, 2 runs (6 atoms, 1,210 k-points, bands at 688 k-points, spin-polarised): 37 to 42 s each on 16 vCPUs (AMD EPYC).", "r²SCAN single point with density of states (6 atoms, 252 k-points, 2,016-point k-mesh for the density of states, spin-polarised): 16 s on 16 vCPUs (AMD EPYC).", "r²SCAN+SOC single point with density of states (6 atoms, 252 k-points, 2,016-point k-mesh for the density of states): 37 s on 16 vCPUs (AMD EPYC).", "Together these used 3.5 vCPU-hours."]}}